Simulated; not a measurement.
{"formula": "V2WS6", "space_group": "C2/m", "property": "magnetic ground state among collinear orders", "method": {"name": "r²SCAN+rVV10", "program": "dft", "known_error": "On metals of V to Ni other than oxides and halides in our tests, it told rightly whether a magnet has a net moment or is an antiferromagnet in 82 of 96, made strong magnets' net moments 14% too large on average, and gave moments to 13 of 22 that have no magnetic order. Its competing phases and elements may have used any of our builds. Put on one zero, their energies agreed within 0.13 meV per atom in nine of ten, but about one magnetic run in fifty ended in another state."}, "notes": ["The moments are spins alone, and a site's is that within a sphere whose radius is about 0.4 of its atom's shortest bond.", "A label such as S1 counts that element's sites, in the structure's order.", "The values with spin–orbit coupling rest on a further run, with no atom moved and the spins started along c. All the others leave it out.", "Plain r²SCAN's moments in the antiferromagnetic metals that we tested were about right where the measured ones are large, but 1 to 2 μB too high where those are about 2 μB or less. Plain r²SCAN also gives moments, small or large, to many metals that have no magnetic order.", "Without a U, r²SCAN+rVV10 can turn an insulating sulfide or selenide with moments into a metal, as r²SCAN did GaV₄S₈ in our tests, though most such metals had no gap in HSE06 either."], "caution": "Some of these results are doubtful; see the notes after them.", "structure": {"cell": {"a": 15.249, "b": 3.202, "c": 7.059, "beta": 110.01}, "sites": [["V", "4i", 0.3432, 0, 0.6894], ["W", "2a", 0, 0, 0], ["S", "4i", 0.1673, 0, 0.0799], ["S", "4i", 0.1734, 0, 0.5682], ["S", "4i", 0.5013, 0, 0.7452]], "relaxed_in": "r²SCAN+rVV10", "starting_structure": "a calculated one from the Alexandria database"}, "values": {"magnetic_order": "antiferromagnetic", "kind_of_order_is_decided_in_this_method": true, "net_moment_μB_per_formula_unit": 0.0, "site_moments_μB": {"V": [0.86, -0.86], "S1": [0.04, -0.04], "S2": [0.05, -0.05]}, "with_spin_orbit": {"sizes_of_spin_moments_μB": {"V": 0.86}}, "without_it_on_the_same_k_points": {"sizes_of_spin_moments_μB": {"V": 0.86}}, "list_of_orders": [{"order": "the ground state's order (spins opposed in none of the V–V pairs at 3.19 Å, none at 3.56 Å, all at 5.16 Å and 2/3 at 6.22 Å)", "energy_meV_per_magnetic_atom": -23}, {"order": "spins opposed in none of the V–V pairs at 3.19 Å, none at 3.56 Å, all at 5.16 Å and 1/3 at 6.22 Å", "energy_meV_per_magnetic_atom": -21}, {"order": "spins opposed in none of the V–V pairs at 3.19 Å, all at 3.56 Å, all at 5.16 Å and none at 6.22 Å", "energy_meV_per_magnetic_atom": -17.2}, {"order": "spins opposed in none of the V–V pairs at 3.19 Å, all at 3.56 Å, all at 5.16 Å and all at 6.22 Å", "energy_meV_per_magnetic_atom": -12.0}, {"order": "parallel spins (0.4 μB on V)", "energy_meV_per_magnetic_atom": 0}, {"order": "spins opposed in all of the V–V pairs at 3.19 Å, half at 3.56 Å, none at 5.16 Å and 1/3 at 6.22 Å (0.4 μB on V)", "energy_meV_per_magnetic_atom": 8.3}]}, "ground_state": {"method": "r²SCAN+rVV10", "program": "dft", "energy_above_hull_meV_per_atom": 117}, "notes_on_the_results": {"notes": ["By their coarse meshes of k-points, the list's energies can be several meV off.", "Spins are parallel out to 3.55 Å, and opposed in all of the V–V pairs at 5.27 Å and in none at 5.75 Å. The spins form (001) layers 2.5 to 4.1 Å apart, two up and two down.", "This is the lowest state found from 18 collinear starts. The list's distances and energies, per V, are from rougher runs with fewer k-points, on the structure relaxed from parallel spins. With the two compared states relaxed and with the full k-points, this state lies 31 meV per V below parallel spins. The list leaves out further states, from −1.0 up."]}}